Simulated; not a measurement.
{"formula": "BaSi4O9", "space_group": "P-6c2", "property": "point defect", "of": {"defect": "La on Ba's site"}, "method": {"name": "r²SCAN supercell at one k-point, searched from several starting structures in PBEsol, relaxed in VASP, given its energies by single points in our DFT code, corrected for its size, and set against HSE06's band edges, with VASP's changes of energy in a larger supercell of 224 atoms", "program": "VASP 6.6.1 for the supercells' structures, with our DFT code for their energies, our DFT code for the band edges and the permittivity, and pydefect 0.10.1 for the correction", "known_error": "Twenty donors' levels were 0.15 eV from measured ones on average, but the seven deeper than 0.1 eV were 0.4 off and the worst 1.4; formation energies were 0.5 eV off for Schottky and Frenkel pairs, nearly all in halides, and a like calculation of neutral oxygen vacancies was 0.8 eV off; those tests had no larger supercell. All those tests but the oxygen vacancies' had VASP's energies for the supercells, and not our DFT code's. The cells weren't relaxed again in our DFT code, which would usually change the energies only slightly."}, "notes": ["Charges from +1 to −1 were calculated, in a supercell of 84 atoms whose images lie 11.3 Å apart. There, at one mean-value k-point, away from Γ, VASP relaxed ten defect structures with PBEsol, and then, with r²SCAN, the best at each charge that the defect held. A relaxation stops, often at its first step in the second functional, once it is predicted to gain under 4 meV more in the first or 8 meV in the second, and that gain is counted. One that runs out of steps may have up to 50 meV left. The size correction (after Kumagai and Oba) uses a static permittivity of 7.6 to 8.3 by axis.", "Where La has a partly filled d or f shell, its levels are less sure, since r²SCAN misplaces such a shell.", "The remaining notes are on the crystal's structure and ground state.", "The gap in r²SCAN is typically 20 to 30% too narrow, by our tests."], "caution": "Some of these results are doubtful; see the notes after them.", "values": {"host_band_gap_eV": 6.19, "stable_charges": [1, 0], "transition_levels": [{"charges": "+1/0", "above_valence_band_eV": null, "below_conduction_band_eV": null}], "formation_energy_with_fermi_level_at_valence_band_top_eV": {"+1": -2.7, "0": null, "-1": 8.46}, "formation_energy_with_fermi_level_in_mid_gap_eV": 0.39, "growth_for_these_energies": {"favours_the_defect": "most", "chemical_potentials_from_elements_at_0_K_eV": {"La": -3.33, "Ba": -2.74}, "in_equilibrium_with": ["the phases into which the crystal would decompose, in its place", "elemental Si", "solid SiO₂ from the Materials Project", "solid La₂Si₂O₇ from the Materials Project"]}, "unpaired_electrons": {"+1": 0, "0": 1}}, "structure": {"cell": {"a": 6.511, "c": 9.376}, "sites": [["Ba", "2a", 0, 0, 0], ["Si", "2c", "1/3", "2/3", 0], ["Si", "6k", 0.4544, 0.0328, 0.25], ["O", "6k", 0.4024, 0.2567, 0.25], ["O", "12l", 0.1102, 0.4395, 0.107]], "relaxed_in": "r²SCAN", "starting_structure": "a calculated one from the Materials Project"}, "ground_state": {"method": "r²SCAN", "program": "our DFT code", "energy_above_hull_meV_per_atom": 9, "magnetic_order": "none"}, "notes_on_the_results": {"notes": ["Aligned by the mean electrostatic potential, HSE06's valence-band top lies 0.87 eV below r²SCAN's, and its conduction-band bottom 0.32 eV above r²SCAN's, whose gap is 5.00 eV with the supercell's settings. Unless it is said below, a deep level stays put while those edges move, so its depth changes by that edge's shift.", "The formation energies and levels are from single points in our DFT code with r²SCAN, at the same k-point, on the structures that VASP relaxed: the perfect cell's and the defect's at charges of +1, 0 and −1. The elements' energies are our DFT code's too, as the chemical potentials are. The structures, the spins, the orbitals that decide which states count, the changes in the larger supercell and the relaxation that follows a capture are VASP's. So are r²SCAN's own gap and band edges above.", "With r²SCAN, VASP also relaxed the states that are stable or nearly so in a larger supercell, of 224 atoms whose images lie 14.7 Å apart, and corrected them likewise. That changed their energies by +0.03 eV at +1, +0.05 eV at 0 and −0.20 eV at −1. The results include those changes, while the structures, the relaxation that follows a capture and any other state's energy are the first cell's. Counting from the valence-band top, the first cell alone gave (+1/0) at 4.85 eV. Not all of that is settled.", "It isn't known whether the defect can turn negative.", "At a charge of +1, it has 12 O at 2.57 to 3.37 Å, where Ba had 12 O at 2.77 to 3.28 Å. At a charge of 0, with one unpaired electron and 75% of the atoms' spin on one La, it has 12 O at 2.63 to 3.41 Å, where Ba had 12 O at 2.77 to 3.28 Å.", "These energies put the crystal 9 meV per atom above its competing phases of other formulas, which is within the functional's error, so it is taken as level with them, which narrows the chemical potentials' range or fixes them.", "The following capture's numbers are only for information, and aren't settled, since the energy of one of its two charges isn't. At a charge of 0 the defect can capture a hole from the valence-band top, which frees 4.86 eV. The atoms then move, by 3.0 amu^½ Å in mass-weighted distance, and give 0.78 eV to phonons, so the emission peaks at 4.09 eV. Of that relaxation, 0.42 eV is the correction for the cell's size, mostly for the ions' polarisation beyond it. The motion and its forces are only those within the cell. By the forces that set off that motion, the phonons' mean energy is 74 meV, and so the Huang–Rhys factor is 11. That makes the band 0.56 eV wide at half its height in the cold, and 0.60 eV at 300 K. The two states' parabolas cross 5.4 eV up, which is the classical barrier to capture without light. Any error in HSE06's gap passes into these energies.", "At a charge of 0 the electron settles on La, whose empty 4f levels r²SCAN puts too low, so that charge's energy and levels aren't settled.", "These numbers aren't settled, and are only for information. With the Fermi level at the valence-band top, the formation energy came out at 2.16 eV at a charge of 0. Counted from the valence-band top, the runs put the level (+1/0) at 4.86 eV.", "O₂ is taken as no richer than at 1000 K and 1 bar, and all else is at 0 K. With the Fermi level less than 2.70 eV above the valence-band top its energy is below zero, so it would form until it had pushed the Fermi level back.", "Only the nearest neighbours are listed, so longer bonds may be left out. HSE06 often makes so wide a gap too narrow, by a few tenths of an eV or, in the widest, by over 2 eV, so levels may lie further from one edge or both than is given, and one just inside the true gap may be missed. The edges' error also passes into the formation energies of charged states, and of those with a shallow or localised carrier.", "Since r²SCAN puts La's 4f levels too low, the charge of 0 may not be stable at all."]}, "run_times": {"this_property": ["Our DFT code, r²SCAN single point, 5 runs: from 16 s (28 atoms, 48 k-points) to 1.9 min (84 atoms, 1 k-point, spin-polarised) on 4 vCPUs (Intel Xeon), summing to 4.8 min.", "Our DFT code, HSE06 single point with band energies (28 atoms, 18 k-points, bands at 2 k-points): 70 s on 16 vCPUs (AMD EPYC).", "Our DFT code, r²SCAN single point with band energies (28 atoms, 75 k-points, bands at 4 k-points): 17 s on 4 vCPUs (AMD EPYC).", "Our DFT code, r²SCAN DFPT Γ-point phonons, permittivity and Born charges with their ground state (28 atoms, 48 k-points, further k-points of its own for the field's response): 5 s on one H100 GPU.", "pydefect, finite-size charge corrections, 13 runs: 2 s each on 4 vCPUs, summing to 26 s.", "Its runs, timed or not, include those on the perfect crystal, and any on an element, but not those behind its hull of competing phases."]}}